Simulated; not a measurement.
{"formula": "C21H16O2S", "space_group": "P1", "property": "electric field gradients and quadrupole couplings", "method": {"name": "r²SCAN+rVV10", "program": "dft", "known_error": "In our tests on 74 crystals, 83 quadrupole couplings of various elements lay typically 10% from the measured ones, and within 25% four times in five, though small ones can be far off."}, "notes": ["The gradients are for atoms at rest. Vzz is the tensor's principal value of largest size. A coupling is the size of eQVzz/h, for the isotope's tabulated quadrupole moment Q (Stone, IAEA, INDC(NDS)-0833, 2021). A site's number counts its element's sites in the structure's order.", "Our tests had no ²H. Where water or a CH₃, NH₃ or NH₄ group turns, a measured coupling is an average, and can be far smaller.", "The remaining notes are on the crystal's structure and ground state.", "In a crystal of molecules, the gap in r²SCAN+rVV10 was typically 35 to 45% narrower than by G₀W₀ in our tests."], "caution": "Some of these results are doubtful; see the notes after them.", "values": {"sites": {"C1": {"Vzz_1e21_V_per_m2": 3.0, "asymmetry": 0.15}, "C2": {"Vzz_1e21_V_per_m2": 2.7, "asymmetry": 0.64}, "C3": {"Vzz_1e21_V_per_m2": 3.17, "asymmetry": 0.2}, "C4": {"Vzz_1e21_V_per_m2": 0.89, "asymmetry": 0.36}, "C5": {"Vzz_1e21_V_per_m2": -2.3, "asymmetry": 0.23}, "C6": {"Vzz_1e21_V_per_m2": 3.41, "asymmetry": 0.77}, "C7": {"Vzz_1e21_V_per_m2": 0.88, "asymmetry": 0.47}, "C8": {"Vzz_1e21_V_per_m2": 3.39, "asymmetry": 0.75}, "C9": {"Vzz_1e21_V_per_m2": -2.32, "asymmetry": 0.24}, "C10": {"Vzz_1e21_V_per_m2": 3.15, "asymmetry": 0.2}, "C11": {"Vzz_1e21_V_per_m2": 3.05, "asymmetry": 0.18}, "C12": {"Vzz_1e21_V_per_m2": 2.6, "asymmetry": 0.71}, "C13": {"Vzz_1e21_V_per_m2": 2.86, "asymmetry": 0.21}, "C14": {"Vzz_1e21_V_per_m2": -2.11, "asymmetry": 0.94}, "C15": {"Vzz_1e21_V_per_m2": 2.61, "asymmetry": 0.3}, "C16": {"Vzz_1e21_V_per_m2": 2.81, "asymmetry": 0.16}, "C17": {"Vzz_1e21_V_per_m2": -3.63, "asymmetry": 0.74}, "C18": {"Vzz_1e21_V_per_m2": 2.85, "asymmetry": 0.18}, "C19": {"Vzz_1e21_V_per_m2": 2.12, "asymmetry": 0.66}, "C20": {"Vzz_1e21_V_per_m2": 3.38, "asymmetry": 0.05}, "C21": {"Vzz_1e21_V_per_m2": 2.8, "asymmetry": 0.12}, "C22": {"Vzz_1e21_V_per_m2": 3.31, "asymmetry": 0.07}, "C23": {"Vzz_1e21_V_per_m2": 3.0, "asymmetry": 0.17}, "C24": {"Vzz_1e21_V_per_m2": 3.08, "asymmetry": 0.13}, "C25": {"Vzz_1e21_V_per_m2": 3.28, "asymmetry": 0.0}, "C26": {"Vzz_1e21_V_per_m2": 3.21, "asymmetry": 0.07}, "C27": {"Vzz_1e21_V_per_m2": 3.27, "asymmetry": 0.15}, "C28": {"Vzz_1e21_V_per_m2": 3.36, "asymmetry": 0.16}, "C29": {"Vzz_1e21_V_per_m2": 3.17, "asymmetry": 0.16}, "C30": {"Vzz_1e21_V_per_m2": 2.99, "asymmetry": 0.1}, "C31": {"Vzz_1e21_V_per_m2": 3.11, "asymmetry": 0.15}, "C32": {"Vzz_1e21_V_per_m2": 3.26, "asymmetry": 0.12}, "C33": {"Vzz_1e21_V_per_m2": 3.6, "asymmetry": 0.06}, "C34": {"Vzz_1e21_V_per_m2": 2.73, "asymmetry": 0.16}, "C35": {"Vzz_1e21_V_per_m2": 2.8, "asymmetry": 0.16}, "C36": {"Vzz_1e21_V_per_m2": 2.02, "asymmetry": 0.66}, "C37": {"Vzz_1e21_V_per_m2": 3.0, "asymmetry": 0.14}, "C38": {"Vzz_1e21_V_per_m2": 2.69, "asymmetry": 0.16}, "C39": {"Vzz_1e21_V_per_m2": -3.68, "asymmetry": 0.68}, "C40": {"Vzz_1e21_V_per_m2": 2.89, "asymmetry": 0.12}, "C41": {"Vzz_1e21_V_per_m2": 3.14, "asymmetry": 0.19}, "C42": {"Vzz_1e21_V_per_m2": -2.05, "asymmetry": 0.93}, "H1": {"Vzz_1e21_V_per_m2": 2.81, "asymmetry": 0.03, "isotope": "2H", "quadrupole_coupling_size_MHz": 0.194, "highest_NQR_line_MHz": 0.147}, "H2": {"Vzz_1e21_V_per_m2": 2.84, "asymmetry": 0.06, "isotope": "2H", "quadrupole_coupling_size_MHz": 0.196, "highest_NQR_line_MHz": 0.15}, "H3": {"Vzz_1e21_V_per_m2": 2.86, "asymmetry": 0.05, "isotope": "2H", "quadrupole_coupling_size_MHz": 0.198, "highest_NQR_line_MHz": 0.151}, "H4": {"Vzz_1e21_V_per_m2": 2.78, "asymmetry": 0.03, "isotope": "2H", "quadrupole_coupling_size_MHz": 0.192, "highest_NQR_line_MHz": 0.145}, "H5": {"Vzz_1e21_V_per_m2": 2.87, "asymmetry": 0.07, "isotope": "2H", "quadrupole_coupling_size_MHz": 0.198, "highest_NQR_line_MHz": 0.152}, "H6": {"Vzz_1e21_V_per_m2": 2.8, "asymmetry": 0.04, "isotope": "2H", "quadrupole_coupling_size_MHz": 0.193, "highest_NQR_line_MHz": 0.147}, "H7": {"Vzz_1e21_V_per_m2": 2.79, "asymmetry": 0.03, "isotope": "2H", "quadrupole_coupling_size_MHz": 0.193, "highest_NQR_line_MHz": 0.146}, "H8": {"Vzz_1e21_V_per_m2": 2.78, "asymmetry": 0.03, "isotope": "2H", "quadrupole_coupling_size_MHz": 0.192, "highest_NQR_line_MHz": 0.146}, "H9": {"Vzz_1e21_V_per_m2": 2.83, "asymmetry": 0.03, "isotope": "2H", "quadrupole_coupling_size_MHz": 0.195, "highest_NQR_line_MHz": 0.148}, "H10": {"Vzz_1e21_V_per_m2": 2.89, "asymmetry": 0.06, "isotope": "2H", "quadrupole_coupling_size_MHz": 0.199, "highest_NQR_line_MHz": 0.153}, "H11": {"Vzz_1e21_V_per_m2": 2.89, "asymmetry": 0.06, "isotope": "2H", "quadrupole_coupling_size_MHz": 0.199, "highest_NQR_line_MHz": 0.153}, "H12": {"Vzz_1e21_V_per_m2": 2.9, "asymmetry": 0.07, "isotope": "2H", "quadrupole_coupling_size_MHz": 0.2, "highest_NQR_line_MHz": 0.154}, "H13": {"Vzz_1e21_V_per_m2": 2.76, "asymmetry": 0.06, "isotope": "2H", "quadrupole_coupling_size_MHz": 0.191, "highest_NQR_line_MHz": 0.146}, "H14": {"Vzz_1e21_V_per_m2": 2.85, "asymmetry": 0.05, "isotope": "2H", "quadrupole_coupling_size_MHz": 0.197, "highest_NQR_line_MHz": 0.15}, "H15": {"Vzz_1e21_V_per_m2": 2.9, "asymmetry": 0.06, "isotope": "2H", "quadrupole_coupling_size_MHz": 0.2, "highest_NQR_line_MHz": 0.153}, "H16": {"Vzz_1e21_V_per_m2": 2.9, "asymmetry": 0.06, "isotope": "2H", "quadrupole_coupling_size_MHz": 0.2, "highest_NQR_line_MHz": 0.153}, "H17": {"Vzz_1e21_V_per_m2": 2.88, "asymmetry": 0.05, "isotope": "2H", "quadrupole_coupling_size_MHz": 0.199, "highest_NQR_line_MHz": 0.152}, "H18": {"Vzz_1e21_V_per_m2": 2.88, "asymmetry": 0.06, "isotope": "2H", "quadrupole_coupling_size_MHz": 0.199, "highest_NQR_line_MHz": 0.152}, "H19": {"Vzz_1e21_V_per_m2": 2.84, "asymmetry": 0.04, "isotope": "2H", "quadrupole_coupling_size_MHz": 0.196, "highest_NQR_line_MHz": 0.149}, "H20": {"Vzz_1e21_V_per_m2": 2.81, "asymmetry": 0.06, "isotope": "2H", "quadrupole_coupling_size_MHz": 0.194, "highest_NQR_line_MHz": 0.148}, "H21": {"Vzz_1e21_V_per_m2": 2.86, "asymmetry": 0.04, "isotope": "2H", "quadrupole_coupling_size_MHz": 0.198, "highest_NQR_line_MHz": 0.15}, "H22": {"Vzz_1e21_V_per_m2": 2.84, "asymmetry": 0.06, "isotope": "2H", "quadrupole_coupling_size_MHz": 0.196, "highest_NQR_line_MHz": 0.15}, "H23": {"Vzz_1e21_V_per_m2": 2.83, "asymmetry": 0.07, "isotope": "2H", "quadrupole_coupling_size_MHz": 0.196, "highest_NQR_line_MHz": 0.15}, "H24": {"Vzz_1e21_V_per_m2": 2.82, "asymmetry": 0.05, "isotope": "2H", "quadrupole_coupling_size_MHz": 0.195, "highest_NQR_line_MHz": 0.149}, "H25": {"Vzz_1e21_V_per_m2": 2.91, "asymmetry": 0.05, "isotope": "2H", "quadrupole_coupling_size_MHz": 0.201, "highest_NQR_line_MHz": 0.154}, "H26": {"Vzz_1e21_V_per_m2": 2.82, "asymmetry": 0.05, "isotope": "2H", "quadrupole_coupling_size_MHz": 0.195, "highest_NQR_line_MHz": 0.149}, "H27": {"Vzz_1e21_V_per_m2": 2.89, "asymmetry": 0.06, "isotope": "2H", "quadrupole_coupling_size_MHz": 0.2, "highest_NQR_line_MHz": 0.153}, "H28": {"Vzz_1e21_V_per_m2": 2.82, "asymmetry": 0.02, "isotope": "2H", "quadrupole_coupling_size_MHz": 0.195, "highest_NQR_line_MHz": 0.147}, "H29": {"Vzz_1e21_V_per_m2": 2.84, "asymmetry": 0.07, "isotope": "2H", "quadrupole_coupling_size_MHz": 0.196, "highest_NQR_line_MHz": 0.151}, "H30": {"Vzz_1e21_V_per_m2": 2.87, "asymmetry": 0.07, "isotope": "2H", "quadrupole_coupling_size_MHz": 0.198, "highest_NQR_line_MHz": 0.152}, "H31": {"Vzz_1e21_V_per_m2": 2.88, "asymmetry": 0.06, "isotope": "2H", "quadrupole_coupling_size_MHz": 0.199, "highest_NQR_line_MHz": 0.152}, "H32": {"Vzz_1e21_V_per_m2": 2.79, "asymmetry": 0.04, "isotope": "2H", "quadrupole_coupling_size_MHz": 0.193, "highest_NQR_line_MHz": 0.146}, "O1": {"Vzz_1e21_V_per_m2": 15.1, "asymmetry": 0.55, "Vzz_axis": "at 38° to its shortest bond (to C)", "isotope": "17O", "quadrupole_coupling_size_MHz": 9.34, "highest_NQR_line_MHz": 2.66}, "O2": {"Vzz_1e21_V_per_m2": 14.9, "asymmetry": 0.53, "Vzz_axis": "at 38° to its shortest bond (to C)", "isotope": "17O", "quadrupole_coupling_size_MHz": 9.22, "highest_NQR_line_MHz": 2.63}, "O3": {"Vzz_1e21_V_per_m2": -14.4, "asymmetry": 0.05, "Vzz_axis": "at 88° to its shortest bond (to C)", "isotope": "17O", "quadrupole_coupling_size_MHz": 8.9, "highest_NQR_line_MHz": 2.67}, "O4": {"Vzz_1e21_V_per_m2": -14.0, "asymmetry": 0.05, "Vzz_axis": "at 89° to its shortest bond (to C)", "isotope": "17O", "quadrupole_coupling_size_MHz": 8.68, "highest_NQR_line_MHz": 2.6}, "S1": {"Vzz_1e21_V_per_m2": -27.0, "asymmetry": 0.63, "isotope": "33S", "quadrupole_coupling_size_MHz": 45.4, "highest_NQR_line_MHz": 24.1}, "S2": {"Vzz_1e21_V_per_m2": -27.9, "asymmetry": 0.6, "isotope": "33S", "quadrupole_coupling_size_MHz": 46.9, "highest_NQR_line_MHz": 24.8}}}, "structure": {"cell": {"a": 8.418, "b": 8.873, "c": 11.23, "alpha": 76.35, "beta": 81.1, "gamma": 74.92}, "sites": [["C", "1a", 0, 0, 0], ["C", "1a", -0.0101, 0.2324, 0.3469], ["C", "1a", 0.0132, 0.641, 0.395], ["C", "1a", 0.0279, 0.4359, 0.8679], ["C", "1a", 0.0605, 0.4812, 0.4561], ["C", "1a", 0.1119, 0.8967, 0.8049], ["C", "1a", 0.1125, 0.7181, 0.2864], ["C", "1a", 0.1494, 0.2776, 0.2918], ["C", "1a", 0.1554, 0.629, 0.6996], ["C", "1a", 0.1605, 0.4736, 0.7687], ["C", "1a", 0.2477, 0.6646, 0.976], ["C", "1a", 0.2508, 0.7854, 0.8726], ["C", "1a", 0.2741, 0.6577, 0.6009], ["C", "1a", 0.2789, 0.1458, 0.245], ["C", "1a", 0.2931, 0.3521, 0.7396], ["C", "1a", 0.3006, 0.1396, 0.1204], ["C", "1a", 0.3645, 0.9442, 0.705], ["C", "1a", 0.3714, 0.0237, 0.3278], ["C", "1a", 0.3995, 0.8158, 0.813], ["C", "1a", 0.3982, 0.5782, 0.019], ["C", "1a", 0.4046, 0.5342, 0.5737], ["C", "1a", 0.4154, 0.3814, 0.645], ["C", "1a", 0.4134, 0.0126, 0.0794], ["C", "1a", 0.484, 0.8975, 0.2857], ["C", "1a", 0.5059, 0.8913, 0.1615], ["C", "1a", 0.5483, 0.6108, 0.96], ["C", "1a", 0.5507, 0.7304, 0.855], ["C", "1a", 0.6665, 0.2096, 0.4173], ["C", "1a", 0.6972, 0.3335, 0.322], ["C", "1a", 0.7239, 0.198, 0.8918], ["C", "1a", 0.7386, 0.1896, 0.0152], ["C", "1a", 0.7661, 0.6711, 0.5403], ["C", "1a", 0.7961, 0.1014, 0.4781], ["C", "1a", 0.8171, 0.5139, 0.6023], ["C", "1a", 0.8457, 0.106, 0.8231], ["C", "1a", 0.8609, 0.3422, 0.2885], ["C", "1a", 0.8774, 0.0916, 0.0687], ["C", "1a", 0.8635, 0.7324, 0.4386], ["C", "1a", 0.9309, 0.4575, 0.1937], ["C", "1a", 0.9598, 0.1107, 0.4437], ["C", "1a", 0.9643, 0.4198, 0.5603], ["C", "1a", 0.9842, 0.0041, 0.8775], ["H", "1a", -0.0929, 0.4739, 0.8322], ["H", "1a", 0.0073, 0.2974, 0.6075], ["H", "1a", 0.0584, 0.0272, 0.4932], ["H", "1a", 0.0563, 0.7307, 0.2021], ["H", "1a", 0.1081, 0.9251, 0.0427], ["H", "1a", 0.0504, 0.3079, 0.9049], ["H", "1a", 0.1323, 0.6386, 0.0225], ["H", "1a", 0.1141, 0.8377, 0.2955], ["H", "1a", 0.2394, 0.6491, 0.2757], ["H", "1a", 0.23, 0.2343, 0.0558], ["H", "1a", 0.2634, 0.7771, 0.5451], ["H", "1a", 0.2988, 0.2315, 0.7921], ["H", "1a", 0.3575, 0.0284, 0.4246], ["H", "1a", 0.3975, 0.4842, 0.1008], ["H", "1a", 0.4309, 0.0094, -0.0178], ["H", "1a", 0.497, 0.5564, 0.4973], ["H", "1a", 0.5164, 0.2838, 0.6251], ["H", "1a", 0.5563, 0.804, 0.3503], ["H", "1a", 0.5418, 0.196, 0.4468], ["H", "1a", 0.596, 0.7939, 0.1291], ["H", "1a", 0.5975, 0.4204, 0.2757], ["H", "1a", 0.6159, 0.2754, 0.8496], ["H", "1a", 0.6634, 0.5443, 0.9972], ["H", "1a", 0.6658, 0.7575, 0.8083], ["H", "1a", 0.6412, 0.258, 0.0696], ["H", "1a", 0.6511, 0.7466, 0.5716], ["H", "1a", 0.7421, 0.465, 0.6822], ["H", "1a", 0.7675, 0.0079, 0.5536], ["H", "1a", 0.8328, 0.1121, 0.7273], ["H", "1a", 0.8236, 0.8549, 0.3906], ["H", "1a", 0.8905, 0.085, 0.1645], ["H", "1a", 1.0179, 0.4979, 0.9428], ["O", "1a", 0.0997, 0.4108, 0.1916], ["O", "1a", 0.1966, 0.9937, 0.703], ["O", "1a", 0.4581, 0.003, 0.626], ["O", "1a", 0.8653, 0.5756, 0.1242], ["S", "1a", -0.0038, 0.7889, 0.7397], ["S", "1a", 0.2393, 0.349, 0.4025]], "relaxed_in": "r²SCAN+rVV10", "starting_structure": "a measured one from the Crystallography Open Database"}, "ground_state": {"method": "r²SCAN+rVV10", "program": "dft", "energy_above_hull_meV_per_atom": 179, "magnetic_order": "none"}, "notes_on_the_results": {"notes": ["By Löwdin's projections, O1's p orbital along the axis of Vzz holds 1.27 electrons, and the two across it 1.70 each on average; O2's p orbital along the axis of Vzz holds 1.27 electrons, and the two across it 1.70 each on average; O3's p orbital along the axis of Vzz holds 1.80 electrons, and the two across it 1.48 each on average. These counts move charge from anions to cations, so they compare only between sites with like neighbours, and to about 0.03 electron. In our tests such counts followed large changes of a gradient, but not always those of about 10%.", "Where the asymmetry is near 1, Vzz's sign and axis say little.", "The remaining notes are on the crystal's structure and ground state.", "Its volume ends 8% smaller than in the measured structure from which it began. The calculation leaves out thermal and zero-point expansion."]}, "run_times": {"this_property": ["r²SCAN+rVV10 single point with electric field gradients (80 atoms, 60 k-points): 71 s on 16 vCPUs (Intel Xeon).", "r²SCAN+rVV10 single point (80 atoms, 60 k-points): 1.8 min on 16 vCPUs (Intel Xeon).", "Together these used 48 vCPU-minutes."]}}